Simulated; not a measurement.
{"formula": "Ca4SnS5", "space_group": "I4", "property": "effective masses", "method": {"name": "r²SCAN without spin–orbit coupling or phonons, as the bare bands' conductivity masses, averaged over each edge's carriers at 300 K", "program": "The DFT code and BoltzTraP2 26.3.1", "known_error": "In our tests against HSE06 with spin–orbit coupling, r²SCAN's mean masses were 8% off for the electrons of 12 semiconductors and 13% off for the holes of nine, which were mostly too light."}, "notes": ["A carrier's mass is the harmonic mean over directions.", "The distance to the next band is the least at one k-point, among the states within 0.1 eV of the edge.", "Coordinates of k are in the reciprocal axes of the conventional cell.", "The remaining notes are on the crystal's structure and ground state.", "The gap in r²SCAN is typically 20 to 30% too narrow, by our tests."], "structure": {"cell": {"a": 9.07, "c": 5.732}, "sites": [["Ca", "8c", 0.1027, 0.3002, 0], ["Sn", "2a", 0, 0, 0.4941], ["S", "2a", 0, 0, 0.0238], ["S", "8c", 0.1028, 0.3054, 0.4988]], "relaxed_in": "r²SCAN", "starting_structure": "a calculated one from the Alexandria database"}, "values": {"electron_mass_mₑ": 0.48, "electron_masses_by_direction_mₑ": {"in the ab plane": 0.51, "along c": 0.42}, "electron_density_of_states_mass_mₑ": 1.1, "effective_density_of_conduction_states_at_300_K_per_cm3": 2.7e+19, "conduction_bottom_at": "zone-boundary point k = (0.5, 0.5, 0)", "distance_to_the_next_conduction_band_eV": 0.47, "hole_mass_mₑ": 0.35, "hole_masses_by_direction_mₑ": {"in the ab plane": 10, "along c": 0.12}, "hole_density_of_states_mass_mₑ": 3.1, "effective_density_of_valence_states_at_300_K_per_cm3": 1.4e+20, "valence_top_at": "zone-boundary point k = (0.5, 0.5, 0.5)", "distance_to_the_next_valence_band_eV": 2.02}, "ground_state": {"method": "r²SCAN", "program": "dft", "energy_above_hull_meV_per_atom": 32, "magnetic_order": "none"}, "run_times": {"this_property": ["r²SCAN single point with band energies (10 atoms, 45 k-points, bands at 42 k-points): 13 s on 4 vCPUs (AMD EPYC).", "r²SCAN single point with band energies, 5 runs (10 atoms, 45 k-points): from 11 s (bands at 201 k-points) to 17 s (bands at 320 k-points) on 16 vCPUs (AMD EPYC), summing to 72 s.", "BoltzTraP2, band interpolation and Boltzmann transport (10 atoms, 3 bands, 732 irreducible k-points): 23 s on 4 vCPUs (AMD EPYC).", "Together these used 22 vCPU-minutes."]}}